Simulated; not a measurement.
{"formula": "Rb3Sr2PaTe6", "space_group": "C2/m", "property": "electric field gradients and quadrupole couplings", "method": {"name": "r²SCAN+rVV10", "program": "dft", "known_error": "In our tests on 74 crystals, 83 quadrupole couplings of various elements lay typically 10% from the measured ones, and within 25% four times in five, though small ones can be far off."}, "notes": ["The gradients are for atoms at rest. Vzz is the tensor's principal value of largest size. A coupling is the size of eQVzz/h, for the isotope's tabulated quadrupole moment Q (Stone, IAEA, INDC(NDS)-0833, 2021). A site's number counts its element's sites in the structure's order. The gradients are calculated with harder PAW data than usual, which can change the gradients at elements other than Pa by about a tenth.", "Spin–orbit coupling is left out, which can move the gradients at and beside Pa and Te. In our tests it moved some heavy elements' by next to nothing, and Bi's in Bi₂Se₃ by over half.", "The remaining notes are on the crystal's structure and ground state.", "Few compounds of Pa have been made, so a missing competing phase is likelier than usual.", "The gap in r²SCAN+rVV10 is typically 20 to 30% too narrow, by our tests.", "With spin–orbit coupling a gap in r²SCAN+rVV10 is usually too narrow, so it needn't be nearer the real one than the gap without."], "values": {"sites": {"Rb1": {"Vzz_1e21_V_per_m2": -3.66, "asymmetry": 0.53, "isotope": "87Rb", "quadrupole_coupling_size_MHz": 11.8, "highest_NQR_line_MHz": 6.18}, "Rb2": {"Vzz_1e21_V_per_m2": -2.85, "asymmetry": 0.03, "isotope": "87Rb", "quadrupole_coupling_size_MHz": 9.2, "highest_NQR_line_MHz": 4.6}, "Sr": {"Vzz_1e21_V_per_m2": 1.17, "asymmetry": 0.26, "isotope": "87Sr", "quadrupole_coupling_size_MHz": 8.62, "highest_NQR_line_MHz": 1.43}, "Pa": {"Vzz_1e21_V_per_m2": 0.41, "asymmetry": 0.58, "Vzz_axis": "at 48° to its shortest bond (to Te)"}, "Te1": {"Vzz_1e21_V_per_m2": 3.52, "asymmetry": 0.26}, "Te2": {"Vzz_1e21_V_per_m2": 3.67, "asymmetry": 0.31}}}, "structure": {"cell": {"a": 8.136, "b": 14.066, "c": 8.801, "beta": 107.92}, "sites": [["Rb", "2a", 0, 0, 0], ["Rb", "4g", 0, 0.3247, 0], ["Sr", "4h", 0, 0.1655, 0.5], ["Pa", "2d", 0, 0.5, 0.5], ["Te", "4i", 0.2661, 0, 0.7102], ["Te", "8j", 0.222, 0.3467, 0.7069]], "relaxed_in": "r²SCAN+rVV10", "starting_structure": "a calculated one from the Alexandria database"}, "ground_state": {"method": "r²SCAN+rVV10", "program": "dft", "energy_above_hull_meV_per_atom": 0, "magnetic_order": "none"}, "run_times": {"this_property": ["r²SCAN+rVV10 single point with electric field gradients (12 atoms, 100 k-points, 800 eV cutoff): 55 s on 16 vCPUs (AMD EPYC)."]}}